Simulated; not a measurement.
{"formula": "InGaAs2", "space_group": "P-4m2", "property": "point defect", "of": {"defect": "interstitial H"}, "method": {"name": "r²SCAN+rVV10 supercell at one k-point, searched from several starting structures in PBEsol, corrected for its size, and set against HSE06's band edges", "program": "VASP 6.6.1, with our DFT code for the band edges and the permittivity, and pydefect 0.10.1 for the correction", "known_error": "Hydrogen's levels were 0.07 eV from measured ones on average in eight semiconductors; formation energies were 0.5 eV off for Schottky and Frenkel pairs, nearly all in halides, and a like calculation of neutral oxygen vacancies was 0.8 eV off."}, "notes": ["H₂ is taken as no richer than at 1000 K and 1 bar, and all else is at 0 K."], "caution": "Some of these results are doubtful; see the notes after them.", "structure": {"cell": {"a": 4.136, "c": 5.898}, "sites": [["In", "1a", 0, 0, 0], ["Ga", "1c", 0.5, 0.5, 0.5], ["As", "2g", 0, 0.5, 0.2702]], "relaxed_in": "r²SCAN+rVV10", "starting_structure": "a calculated one from the Materials Project"}, "values": {"host_band_gap_eV": 0.7, "stable_charges": [1, -1], "further_charges_may_be_stable": true, "transition_levels": [{"charges": "+1/-1", "above_valence_band_eV": 0.68, "below_conduction_band_eV": 0.02}], "formation_energy_with_fermi_level_at_valence_band_top_eV": {"+1": 1.39, "-1": 2.75}, "formation_energy_with_fermi_level_in_mid_gap_eV": 1.74, "growth_for_these_energies": {"favours_the_defect": "most", "chemical_potentials_from_elements_at_0_K_eV": {"H": -0.71}, "in_equilibrium_with": ["H₂ gas at 1000 K and 1 bar"]}}, "ground_state": {"method": "r²SCAN+rVV10", "program": "our DFT code", "energy_above_hull_meV_per_atom": 23, "magnetic_order": "none"}, "notes_on_the_results": {"notes": ["Charges from +1 to −1 were calculated, in a supercell of 48 atoms whose images lie 11.0 Å apart. There, at one mean-value k-point, away from Γ, VASP relaxed eleven defect structures with PBEsol, and then, with r²SCAN+rVV10, the best at each charge that the defect held. A relaxation stops, often at its first step in the second functional, once it is predicted to gain under 4 meV more in the first or 8 meV in the second, and that gain is counted. One that runs out of steps may have up to 50 meV left. The size correction (after Kumagai and Oba) uses a static permittivity of 14.7 to 15.3 by axis. Across a direct gap of only 0.37 eV that permittivity may be too large, and so the correction too small.", "Aligned by the mean electrostatic potential, HSE06's valence-band top lies 0.15 eV below r²SCAN+rVV10's, and its conduction-band bottom 0.21 eV above r²SCAN+rVV10's, whose gap is 0.34 eV with the supercell's settings. Unless it is said below, a deep level stays put while those edges move, so its depth changes by that edge's shift.", "The level (+1/−1) takes more than one electron at once, but there the charge 0 lies 0.02 eV higher by a hydrogen-like estimate, so near that a negative U isn't shown.", "At a charge of +1, it has 1 As at 1.49 Å. At a charge of −1, it has 1 Ga at 1.63 Å, and one Ga atom has moved 0.8 Å towards it.", "The level (+1/−1) lies so near the conduction-band bottom that the charge −1 may not be stable. Only its likeliest places were calculated, so a lower one may have been missed. Only the nearest neighbours are listed, so longer bonds may be left out.", "The remaining notes are on the crystal's structure and ground state.", "Another structure of this formula, one from Alexandria in space group I-42d, lies 15 meV per atom below the crystal.", "In r²SCAN+rVV10, a gap as narrow as this crystal's is often half the real one, or less."]}, "run_times": {"this_property": ["Our DFT code, r²SCAN single point, 2 runs (4 atoms): 5 s (96 k-points) and 10 s (392 k-points) on 4 vCPUs (AMD EPYC).", "Our DFT code, r²SCAN single point with band energies, 4 runs (4 atoms): from 6 s (216 k-points, bands at 3 k-points) to 14 s (216 k-points, bands at 138 k-points) on 4 vCPUs (AMD EPYC), summing to 34 s.", "Our DFT code, HSE06 single point with band energies (4 atoms, 245 k-points, bands at 1 k-point): 33 s on 16 vCPUs (AMD EPYC).", "Our DFT code, r²SCAN DFPT Γ-point phonons, permittivity and Born charges with their ground state (4 atoms, 392 k-points, further k-points of its own for the field's response): 38 s on 16 vCPUs (AMD EPYC).", "pydefect, finite-size charge corrections, 11 runs: 2 to 3 s each on 4 vCPUs (AMD EPYC), summing to 27 s.", "Its runs, timed or not, include those on the perfect crystal, and any on an element, but not those behind its hull of competing phases."]}}